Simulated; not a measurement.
{"formula": "Dy3Sc2S7", "space_group": "C2/m", "property": "Bader charges", "method": {"name": "r²SCAN, with Bader's analysis of the density", "program": "our DFT code", "known_error": "In our tests on ten compounds of lanthanides with 4f in the core, our DFT code's charge on the lanthanide was 0.03 to 0.08 e higher than VASP's, and no other element's differed by more."}, "notes": ["Sites are numbered by element in the order of the structure's list, and are given only where an element's atoms differ by 0.05 e or more.", "A Bader charge is not an oxidation state: in a salt it's usually smaller, and in an alloy it also counts how the atoms share the space.", "Our own script averages the atoms' charges, and gives any maximum of the density on a bond between two like atoms of a non-metal or metalloid to those atoms.", "Electrons between the atoms, as in an electride, count as an atom's unless the density has a maximum there.", "The remaining notes are on the crystal's structure and ground state.", "A real form can lie above another if it is made at high pressure or temperature. DFT can also misrank two forms, as r²SCAN puts rutile above anatase, and hcp Co above bcc.", "Dy is calculated as trivalent, with its 4f electrons held in the core, so their moment and levels are left out. Its PAW file is pslibrary's, regenerated with an added f projector that was set by agreement with VASP."], "caution": "The crystal's structure or ground state is in some doubt; see the notes after the results.", "values": {"mean_charges_e": {"Dy": 1.93, "Sc": 1.82, "S": -1.35}, "charges_of_unlike_sites_e": {"Dy1": 1.89, "Dy2": 1.95, "S1": -1.39, "S2": -1.31, "S3": -1.37, "S4": -1.34}, "mean_basin_volumes_Å3": {"Dy": 15.5, "Sc": 10.4, "S": 26.6}}, "structure": {"cell": {"a": 12.402, "b": 3.732, "c": 11.359, "beta": 105.11}, "sites": [["Dy", "2a", 0, 0, 0], ["Dy", "4i", 0.3034, 0, 0.201], ["Sc", "4i", 0.111, 0, 0.4289], ["S", "2d", 0, 0.5, 0.5], ["S", "4i", 0.033, 0, 0.7766], ["S", "4i", 0.2635, 0, 0.6381], ["S", "4i", 0.3379, 0, 0.9463]], "relaxed_in": "r²SCAN", "starting_structure": "a calculated one from the Materials Project"}, "ground_state": {"method": "r²SCAN", "program": "our DFT code", "energy_above_hull_meV_per_atom": 7, "magnetic_order_without_4f_moments": "none"}, "notes_on_the_results": {"notes": ["The remaining notes are on the crystal's structure and ground state.", "Another structure of this formula, one built by analogy with a form of Ho₃Sc₂S₇, in space group Cm, lies 7 meV per atom below the crystal."]}, "run_times": {"this_property": ["Our DFT code, r²SCAN single point with Bader charges (12 atoms, 432 k-points): 18 s on 16 vCPUs (AMD EPYC)."]}}